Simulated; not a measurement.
{"property": "hyperfine couplings of a paramagnetic defect, as ESR and ENDOR would see them", "host": "cubic BN", "formula": "BN", "defect": "C on a site of N next to a vacancy of N", "symbol": "C_N–v_N", "charge": 1, "spin_S": "1/2", "method": "Every coupling is calculated by DFT, and not measured, in the plane-wave PAW program VASP 6.6.1 (a patched build), with the tensors as in Szász, Hornos, Marsman and Gali (Phys. Rev. B 88, 075202). Each is under its method's name: the screened hybrid HSE06; DD-PBE0, an unscreened hybrid with a share of 1/ε∞ = 0.224 of exact exchange (with ε∞ from r²SCAN in our DFT code); the meta-GGA r²SCAN; or the GGA PBEsol. With less exact exchange a trapped carrier tends to spread further. The cell has 216 sites, on r²SCAN's lattice from our DFT code, with the Γ point alone, a cutoff of 400 eV and the PAW files B, C and N. The starting structure and the spin came from an earlier search over sites, shapes and spins, in r²SCAN and HSE06 in our DFT code. HSE06 relaxed it at that spin, aiming at forces under 0.05 eV/Å. Each method was then made self-consistent at that one structure and spin, from HSE06's orbitals. The contact term includes VASP's perturbative term for the core's polarisation at B, C and N, which VASP finds with a GGA's potential in every method. The calculation is scalar-relativistic, with no spin–orbit coupling, and so has no g shift and no orbital term. It has no vibrations either. Nuclear spins, moments and abundances are from EasySpin's table, after Stone (IAEA INDC(NDS)-0658 and 0650).", "lab_check": "For nuclei other than transition-metal guests' own, the method passed its check against 73 measured couplings of 45 centres: HSE06's median error in a coupling's size was 7%, with 65 within 30%. DD-PBE0's was 7%, r²SCAN's 10% and PBEsol's 19%. HSE06's median error in 16 measured quadrupole couplings' sizes was 8%, and 58 of 71 centres had the point group of their source's model. Signs weren't checked, and many of the measured values were read from abstracts or from others' tables. Another 8 measured centres have no finished calculation.", "known_error": "In tests in HSE06 on a few centres, the largest coupling of the atom with the most spin changed by up to 7% in a cell twice as large (5 centres, in SiC, AlN, Si₃N₄ and HfO₂), by up to 3% with a higher cutoff and finer grids (9 centres), and by under 1% when relaxed further (10). In the first two of those tests, weaker couplings changed by up to 11% and 6%. All of those were at the Γ point. For five more centres in smaller cells of InGaZnO₄, In₂O₃ and ZnO, three of them at a mean-value point, the higher cutoff and finer grids changed none by over 4%. In narrower gaps the spin reaches further, and the errors are larger: for Se⁺ in Si, in PBEsol, 512 sites on a mesh changed the nearest Si's coupling by about 20%, and a weaker one by over a factor of two. Each PAW file was tested on a few small radicals or free ions, against all-electron X2C in PySCF in the same functional, with the coupling's operator by our own code. Each isotope below has VASP's error in a for the worst test with s-like spin, and for the worst with pure p or d spin, whose a comes from polarisation alone, where there was such a test. Those errors are percentages of the all-electron HSE06 value, and a positive one lies on the side away from zero. With p or d spin, much of r²SCAN's and PBEsol's difference from HSE06 in a is this error in the core's treatment, so b and the atoms' spins compare the functionals more fairly. The field gradients weren't tested in that way. Quadrupole couplings of B, Zn, Ga, Ge and In may be somewhat off. Searching 61 defects again, with three times the random moves, found a lower state at 7 of their 183 stable charges (4%).", "definitions": "Couplings are for H = S·A·I, with the state's whole spin S, and include the sign of the isotope's magnetic moment. The isotropic part a is the contact term. The axial part b is half of the dipolar principal value of largest size, so an axial tensor has a + 2b along its axis and a − b across it. At g = 2, 28.0 MHz splits a line by 1 mT. Vzz is the electric field gradient's principal value of largest size, and η is |Vxx − Vyy|/|Vzz|. In the methods other than HSE06, b and Vzz are from the principal values whose axes lie nearest to HSE06's. An atom's spin is the net spin, in electrons, of all the space that is nearer to it than to any other atom, so a vacancy's is shared among its neighbours. The parts by angular momentum are those within its PAW sphere, which misses much of a diffuse orbital and can take in some of a neighbour's. Places are in Å from the defect's middle. They and the axes are in the Cartesian frame of the primitive cell below. A small v is a vacancy.", "structure_in_HSE06": {"in_words": "One C lies on a 4-fold site of N, with 4 B at 1.49 to 1.62 Å. A 4-fold site of N is empty, 2.51 Å from the C.", "atoms_as_element_x_y_z_spin": ["C -0.89 0.89 -0.01 0.03", "B -0.16 0.16 1.08 0.09", "B -0.01 1.83 -0.89 0.00", "B -1.83 0.01 -0.89 0.00", "B -1.82 1.82 0.93 0.02", "B 1.91 -1.91 1.03 0.23", "B -0.15 -1.92 -1.04 0.18", "B 1.92 0.15 -1.04 0.18"]}, "spin_on_all_atoms_by_element": {"HSE06": {"B": 0.81, "C": 0.03, "N": 0.16}, "DD-PBE0": {"B": 0.81, "C": 0.03, "N": 0.16}, "r²SCAN": {"B": 0.8, "C": 0.03, "N": 0.16}, "PBEsol": {"B": 0.78, "C": 0.04, "N": 0.18}}, "isotopes": {"¹³C": {"I": "1/2", "γ/2π_MHz/T": 10.708, "natural_abundance_percent": 1.07, "tests_on_radicals": {"with s-like spin": {"all_electron_a_in_HSE06_MHz": 288, "VASP's_error_percent": {"HSE06": 1, "r²SCAN": 9, "PBEsol": 5}}, "with pure p spin": {"all_electron_a_in_HSE06_MHz": 83.2, "VASP's_error_percent": {"HSE06": 5, "r²SCAN": 40, "PBEsol": 19}}, "VASP's_error_in_b_in_HSE06_percent": 3}}, "¹¹B": {"I": "3/2", "γ/2π_MHz/T": 13.663, "Q_barn": 0.04059, "natural_abundance_percent": 80.1, "tests_on_radicals": {"with s-like spin": {"all_electron_a_in_HSE06_MHz": 375, "VASP's_error_percent": {"HSE06": 1, "r²SCAN": 2, "PBEsol": 4}}, "with pure p spin": {"all_electron_a_in_HSE06_MHz": -22.0, "VASP's_error_percent": {"HSE06": 99, "r²SCAN": -81, "PBEsol": 5}}, "VASP's_error_in_b_in_HSE06_percent": 2}}, "¹⁴N": {"I": "1", "γ/2π_MHz/T": 3.078, "Q_barn": 0.02044, "natural_abundance_percent": 99.632, "tests_on_radicals": {"with s-like spin": {"all_electron_a_in_HSE06_MHz": 127, "VASP's_error_percent": {"HSE06": 2, "r²SCAN": 13, "PBEsol": 5}}, "with pure p spin": {"all_electron_a_in_HSE06_MHz": 26.2, "VASP's_error_percent": {"HSE06": 6, "r²SCAN": 67, "PBEsol": 22}}, "VASP's_error_in_b_in_HSE06_percent": 3}}}, "about_the_shells": "No symmetry was imposed on the runs. The approximate point group has those of the crystal's operations that keep the nearby atoms within 0.07 Å (0.2 Å in a flexible network, if its bonds match), and the main spins and their couplings within 15%, in HSE06 or on a mesh if one was run. Spins and tensors are averaged over it, since the supercell and its k-point often have less symmetry than the defect. Where they split like nuclei by more than that, the group found is too low. A shell is the nuclei of one element that lie about as far from the defect's middle and whose principal values match within about 5% of the largest, by symmetry or by chance. Its values are their mean, and its place, neighbours and axis are those of one of them. Only the defect's own atoms, those with the most spin and the most strongly coupled are given, and none that lies nearly as close to the defect's image in the next cell. The values are for one frozen structure, whose spin can be gathered on fewer atoms than ESR finds. A real centre that hops or tunnels between like distortions shows their average, and one on another of the host's sites may differ.", "approximate_point_group": "Cs", "shells": [{"nucleus": "¹³C", "count": 1, "role": "the defect's own", "place_Å": "-0.89 0.89 -0.01", "from_the_nearest_atom_with_the_most_spin_Å": 4.1, "neighbours": "4 B at 1.49 to 1.62 Å", "spin_on_each_atom": {"HSE06": 0.03, "DD-PBE0": 0.03, "r²SCAN": 0.033, "PBEsol": 0.038}, "spin_in_its_sphere_in_HSE06": {"s": 0.001, "p": 0.02}, "isotropic_a_MHz": {"HSE06": 0.76, "DD-PBE0": 0.64, "r²SCAN": 3.02, "PBEsol": -0.32}, "core's_part_of_a_in_HSE06_MHz": -4.12, "axial_b_MHz": {"HSE06": 4.45, "DD-PBE0": 4.51, "r²SCAN": 5.09, "PBEsol": 5.25}, "principal_values_in_HSE06_MHz": [9.66, -3.78, -3.59], "axis_of_b_in_HSE06": "0.71 -0.71 -0.01"}, {"nucleus": "¹¹B", "count": 1, "role": "the one with the most spin in HSE06", "place_Å": "1.91 -1.91 1.03", "neighbours": "3 N at 1.50 Å", "spin_on_each_atom": {"HSE06": 0.233, "DD-PBE0": 0.232, "r²SCAN": 0.234, "PBEsol": 0.215}, "spin_in_its_sphere_in_HSE06": {"s": 0.009, "p": 0.094}, "isotropic_a_MHz": {"HSE06": 24.6, "DD-PBE0": 24.7, "r²SCAN": 40.7, "PBEsol": 22.4}, "core's_part_of_a_in_HSE06_MHz": -16.6, "axial_b_MHz": {"HSE06": 13.3, "DD-PBE0": 13.3, "r²SCAN": 13.9, "PBEsol": 12.8}, "principal_values_in_HSE06_MHz": [51.2, 11.3, 11.2], "axis_of_b_in_HSE06": "0.58 -0.58 0.58", "quadrupole_coupling_eQVzz/h_MHz": {"HSE06": 3.25, "DD-PBE0": 3.24, "r²SCAN": 3.13, "PBEsol": 2.99}, "η_in_HSE06": 0.0}, {"nucleus": "¹¹B", "count": 2, "place_Å": "1.92 0.15 -1.04", "from_the_nearest_atom_with_the_most_spin_Å": 2.92, "neighbours": "3 N at 1.48 to 1.49 Å", "spin_on_each_atom": {"HSE06": 0.183, "DD-PBE0": 0.183, "r²SCAN": 0.182, "PBEsol": 0.172}, "spin_in_its_sphere_in_HSE06": {"s": 0.006, "p": 0.071}, "isotropic_a_MHz": {"HSE06": 15.6, "DD-PBE0": 15.9, "r²SCAN": 26.2, "PBEsol": 14.9}, "core's_part_of_a_in_HSE06_MHz": -12.7, "axial_b_MHz": {"HSE06": 10.4, "DD-PBE0": 10.4, "r²SCAN": 10.6, "PBEsol": 10.2}, "principal_values_in_HSE06_MHz": [36.3, 5.38, 5.21], "axis_of_b_in_HSE06": "0.59 0.58 -0.57", "quadrupole_coupling_eQVzz/h_MHz": {"HSE06": 3.59, "DD-PBE0": 3.57, "r²SCAN": 3.49, "PBEsol": 3.27}, "η_in_HSE06": 0.07}, {"nucleus": "¹¹B", "count": 1, "place_Å": "-1.82 1.82 0.93", "from_the_nearest_atom_with_the_most_spin_Å": 5.28, "neighbours": "3 N at 1.57 Å and 1 C at 1.62 Å", "spin_on_each_atom": {"HSE06": 0.016, "DD-PBE0": 0.016, "r²SCAN": 0.017, "PBEsol": 0.019}, "spin_in_its_sphere_in_HSE06": {"s": 0.003, "p": 0.01}, "isotropic_a_MHz": {"HSE06": 11.7, "DD-PBE0": 11.8, "r²SCAN": 13.1, "PBEsol": 12.3}, "core's_part_of_a_in_HSE06_MHz": -1.42, "axial_b_MHz": {"HSE06": 1.79, "DD-PBE0": 1.81, "r²SCAN": 2.02, "PBEsol": 2.12}, "principal_values_in_HSE06_MHz": [15.3, 10.0, 9.88], "axis_of_b_in_HSE06": "-0.53 0.53 0.66", "quadrupole_coupling_eQVzz/h_MHz": {"HSE06": -0.85, "DD-PBE0": -0.84, "r²SCAN": -0.85, "PBEsol": -0.75}, "η_in_HSE06": 0.05}, {"nucleus": "¹¹B", "count": 1, "place_Å": "-0.16 0.16 1.08", "from_the_nearest_atom_with_the_most_spin_Å": 2.94, "neighbours": "1 C at 1.49 Å and 2 N at 1.50 Å", "spin_on_each_atom": {"HSE06": 0.092, "DD-PBE0": 0.091, "r²SCAN": 0.085, "PBEsol": 0.085}, "spin_in_its_sphere_in_HSE06": {"s": 0.002, "p": 0.029}, "isotropic_a_MHz": {"HSE06": 4.65, "DD-PBE0": 4.96, "r²SCAN": 8.34, "PBEsol": 8.81}, "core's_part_of_a_in_HSE06_MHz": -4.75, "axial_b_MHz": {"HSE06": 4.84, "DD-PBE0": 4.84, "r²SCAN": 4.72, "PBEsol": 4.6}, "principal_values_in_HSE06_MHz": [14.3, -0.22, -0.16], "axis_of_b_in_HSE06": "0.68 -0.68 -0.27", "quadrupole_coupling_eQVzz/h_MHz": {"HSE06": 4.06, "DD-PBE0": 4.04, "r²SCAN": 4.02, "PBEsol": 3.71}, "η_in_HSE06": 0.56}, {"nucleus": "¹¹B", "count": 1, "place_Å": "3.61 -3.62 0.93", "from_the_nearest_atom_with_the_most_spin_Å": 2.41, "neighbours": "4 N at 1.55 to 1.60 Å", "spin_on_each_atom": {"HSE06": 0.007, "DD-PBE0": 0.007, "r²SCAN": 0.007, "PBEsol": 0.007}, "spin_in_its_sphere_in_HSE06": {"s": 0.001, "p": 0.004}, "isotropic_a_MHz": {"HSE06": 5.54, "DD-PBE0": 5.53, "r²SCAN": 6.3, "PBEsol": 5.29}, "core's_part_of_a_in_HSE06_MHz": -0.53, "axial_b_MHz": {"HSE06": 0.9, "DD-PBE0": 0.9, "r²SCAN": 0.94, "PBEsol": 0.9}, "principal_values_in_HSE06_MHz": [7.34, 4.75, 4.53], "axis_of_b_in_HSE06": "0.57 -0.57 0.58", "quadrupole_coupling_eQVzz/h_MHz": {"HSE06": 0.66, "DD-PBE0": 0.66, "r²SCAN": 0.67, "PBEsol": 0.64}, "η_in_HSE06": 0.21}, {"nucleus": "¹¹B", "count": 2, "place_Å": "1.80 -3.61 2.74", "from_the_nearest_atom_with_the_most_spin_Å": 2.41, "neighbours": "4 N at 1.55 to 1.60 Å", "spin_on_each_atom": {"HSE06": 0.007, "DD-PBE0": 0.007, "r²SCAN": 0.007, "PBEsol": 0.007}, "spin_in_its_sphere_in_HSE06": {"s": 0.001, "p": 0.004}, "isotropic_a_MHz": {"HSE06": 5.42, "DD-PBE0": 5.41, "r²SCAN": 6.11, "PBEsol": 5.16}, "core's_part_of_a_in_HSE06_MHz": -0.5, "axial_b_MHz": {"HSE06": 0.84, "DD-PBE0": 0.85, "r²SCAN": 0.87, "PBEsol": 0.84}, "principal_values_in_HSE06_MHz": [7.11, 4.69, 4.46], "axis_of_b_in_HSE06": "0.56 -0.57 0.60", "quadrupole_coupling_eQVzz/h_MHz": {"HSE06": 0.63, "DD-PBE0": 0.63, "r²SCAN": 0.64, "PBEsol": 0.61}, "η_in_HSE06": 0.23}, {"nucleus": "¹⁴N", "count": 1, "place_Å": "-2.72 2.72 0.01", "from_the_nearest_atom_with_the_most_spin_Å": 6.64, "neighbours": "4 B at 1.56 to 1.57 Å", "spin_on_each_atom": {"HSE06": 0.005, "DD-PBE0": 0.005, "r²SCAN": 0.006, "PBEsol": 0.007}, "spin_in_its_sphere_in_HSE06": {"s": 0.001, "p": 0.003}, "isotropic_a_MHz": {"HSE06": 1.93, "DD-PBE0": 1.93, "r²SCAN": 2.26, "PBEsol": 2.12}, "core's_part_of_a_in_HSE06_MHz": -0.23, "axial_b_MHz": {"HSE06": 0.31, "DD-PBE0": 0.32, "r²SCAN": 0.38, "PBEsol": 0.42}, "principal_values_in_HSE06_MHz": [2.55, 1.64, 1.6], "axis_of_b_in_HSE06": "-0.70 0.70 -0.14", "quadrupole_coupling_eQVzz/h_MHz": {"HSE06": -0.07, "DD-PBE0": -0.07, "r²SCAN": -0.06, "PBEsol": -0.05}}], "agreement_between_methods": {"about": "Each is against HSE06. The overlap is 1 − Σ|s − s′|/Σ(|s| + |s′|) over all atoms, and is 1 where their spins are the same. The counts and the mean are over the shells above that have a principal value of 5 MHz or more in HSE06, and the mean is of the changes' sizes, in the principal value whose axis lies nearest to that of HSE06's largest. DD-PBE0 has nearly HSE06's share of exact exchange in this host, so their agreement is little test.", "DD-PBE0": {"overlap_of_the_atoms'_spins": 1.0, "shells_with_the_same_sign_of_a": "7 of 7", "same_strongest_shell": true, "mean_change_in_the_largest_principal_value_percent": 1}, "r²SCAN": {"overlap_of_the_atoms'_spins": 0.99, "shells_with_the_same_sign_of_a": "7 of 7", "same_strongest_shell": true, "mean_change_in_the_largest_principal_value_percent": 23}, "PBEsol": {"overlap_of_the_atoms'_spins": 0.95, "shells_with_the_same_sign_of_a": "6 of 7", "same_strongest_shell": true, "mean_change_in_the_largest_principal_value_percent": 8}}, "host_crystal": {"space_group": "F-43m", "primitive_cell_Å": ["1.8049 -1.8049 0.0000", "-1.8049 0.0000 -1.8049", "1.8049 1.8049 0.0000"], "supercell_matrix": [[-3, 0, 3], [-3, 0, -3], [-3, -6, -3]], "nearest_image_Å": 10.8}, "run_times": ["a rough start in PBEsol or PBEsol+U, an HSE06 relaxation, and the couplings in HSE06 and then in the three other methods, in VASP (215 atoms): 1,816 s on 16 vCPUs (AMD EPYC)."]}